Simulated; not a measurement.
{"formula": "CrSb3(PO4)6", "space_group": "R3", "property": "Mössbauer parameters", "of": {"nucleus": "121Sb"}, "method": {"name": "r²SCAN", "program": "dft", "known_error": "In our tests its isomer shifts missed 16 measured ones by 0.5 mm/s on average, and its quadrupole couplings missed 83 measured ones of various elements, three of them Sb's, by 10% in the median."}, "notes": ["Those differ slightly, which adds to the error of any difference between the runs, and can by itself fail a check.", "The parameters are for atoms at rest. Velocities are for the γ ray of 37.13 keV. They are calculated without the U, on the structure and in the magnetic order that r²SCAN+U gave. The coupling is eQVzz, for the ground level's tabulated quadrupole moment Q of −543 mb (Stone, IAEA, INDC(NDS)-0833, 2021). A site's number counts its element's sites in the structure's order.", "The hyperfine field rests on the calculated magnetic order, leaves out its orbital and dipolar parts, and isn't given as a value. At Sb in Pd₂MnSb it was 15% too large (Phys. Rev. C 13, OSTI 7362589).", "The isomer shift is against InSb, from the density at the nucleus by a straight line that is fitted to the measured shifts of 16 sites. In our tests that line put InSb itself at +0.47 mm/s, and not at zero. How well it ranks similar crystals hasn't been tested.", "Spin–orbit coupling is left out, which can move the gradients at and beside Sb. In our tests it moved some heavy elements' by next to nothing, and Bi's in Bi₂Se₃ by over half.", "The gradients are those of the magnetic state, whose order, uneven filling of the orbitals or slight distortion can give a site a gradient or an asymmetry that the structure's symmetry forbids.", "The remaining notes are on the crystal's structure and ground state.", "In our tests on oxides, the gap in r²SCAN with a U missed measured ones by 0.5 eV on average, and was about as often too wide as too narrow.", "r²SCAN+U can choose the wrong magnetic order, or give one to a crystal that really has none."], "caution": "The crystal's structure or ground state is in some doubt; see the notes after the results.", "structure": {"cell": {"a": 8.295, "c": 22.231}, "sites": [["Cr", "3a", 0, 0, -0.0003], ["Sb", "3a", 0, 0, 0.2088], ["Sb", "3a", 0, 0, 0.4943], ["Sb", "3a", 0, 0, 0.7029], ["P", "9b", 0.0016, 0.7127, 0.6028], ["P", "9b", 0.0033, 0.2853, 0.0994], ["O", "9b", -0.0011, 0.8029, 0.5422], ["O", "9b", 0.0322, 0.2019, 0.4416], ["O", "9b", 0.0819, 0.22, 0.7537], ["O", "9b", 0.0819, 0.2197, 0.0511], ["O", "9b", 0.1434, 0.4611, 0.8275], ["O", "9b", 0.1638, 0.6938, 0.9297], ["O", "9b", 0.1938, 0.7527, 0.6166], ["O", "9b", 0.1978, 0.7527, 0.3187]], "relaxed_in": "r²SCAN+U (U = 1 eV on Cr)", "starting_structure": "a calculated one from the Alexandria database"}, "values": {"sites": {"Sb1": {"isomer_shift_mm_per_s": 10.05, "quadrupole_coupling_mm_per_s": 0.52, "Vzz_1e21_V_per_m2": -1.18, "asymmetry": 0, "Vzz_axis": "along c", "contact_hyperfine_field_T": null}, "Sb2": {"isomer_shift_mm_per_s": 10.3, "quadrupole_coupling_mm_per_s": 0.25, "Vzz_1e21_V_per_m2": -0.58, "asymmetry": 0, "Vzz_axis": "along c", "contact_hyperfine_field_T": null}, "Sb3": {"isomer_shift_mm_per_s": 9.82, "quadrupole_coupling_mm_per_s": -0.08, "Vzz_1e21_V_per_m2": 0.185, "asymmetry": 0, "Vzz_axis": "along c", "contact_hyperfine_field_T": null}}, "mean_isomer_shift_mm_per_s": 10.06}, "ground_state": {"method": "r²SCAN+U", "program": "dft", "energy_above_hull_meV_per_atom": 0, "magnetic_order": "ferromagnetic", "kind_of_order_is_decided_in_this_method": false}, "notes_on_the_results": {"notes": ["At Sb1 the calculation gives a contact hyperfine field of +2.8 T, counted as positive along the crystal's net spin moment.", "At Sb2 the calculation gives a contact hyperfine field of +1.7 T, counted as positive along the crystal's net spin moment.", "At Sb3 the calculation gives a contact hyperfine field of +0.5 T, counted as positive along the crystal's net spin moment.", "By Löwdin's projections, Sb1's valence shell holds 0.90 s and 1.65 p electrons, of which the p orbital along the axis of Vzz holds 0.55 electrons, and the two across it 0.55 each on average; Sb2's valence shell holds 0.89 s and 1.65 p electrons, of which the p orbital along the axis of Vzz holds 0.55 electrons, and the two across it 0.55 each on average; Sb3's valence shell holds 0.91 s and 1.65 p electrons, of which the p orbital along the axis of Vzz holds 0.55 electrons, and the two across it 0.55 each on average. These counts move charge from anions to cations, so they compare only between sites with like neighbours, and to about 0.03 electron. In our tests an imbalance of under 0.2 electron followed the gradient poorly. In a few test crystals an s electron was worth about −19 mm/s of shift, and a p electron +1.", "The remaining notes are on the crystal's structure and ground state.", "The magnetic order is undecided, since the lowest states are too close to rank with confidence. The spins lie 8.3 Å or more apart and hardly couple, so they would be paramagnetic at all but the lowest temperatures."]}, "run_times": {"this_property": ["r²SCAN single point, 2 runs (34 atoms, spin-polarised): 12 s (25 k-points) and 33 s (98 k-points) on 16 vCPUs (AMD EPYC).", "r²SCAN single point with electric field gradients (34 atoms, 98 k-points, spin-polarised): 44 s on 16 vCPUs (AMD EPYC).", "r²SCAN single point (34 atoms, 98 k-points, spin-polarised): 53 s on 16 vCPUs (AMD EPYC).", "Together these used 38 vCPU-minutes."]}}